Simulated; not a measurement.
{"title": "Selective deposition: MoCl₅ [molybdenum pentachloride] on a layer of the inhibitor PhNMe₂ [N,N-dimethylaniline] on bare Mo(110)", "layer": {"each_molecule_binds_by": "PhNMe₂ → C₈H₁₀N* + ½ H₂", "molecules_in_the_full_cell": 3, "molecules_per_nm2": 2.0, "note": "The layer is taken as given here, whether or not it would form and last at a process's temperature."}, "notation": "A star marks what is bound to the surface, and an inhibitor's group is written as its formula in square brackets.", "series": [{"series": "Selective deposition: MoCl₅ [molybdenum pentachloride] on a layer of PhNMe₂ [N,N-dimethylaniline] on each surface", "what_changes": "the surface"}, {"series": "Selective deposition: each precursor on a layer of PhNMe₂ [N,N-dimethylaniline] on bare Mo(110)", "what_changes": "the precursor"}, {"series": "Selective deposition: MoCl₅ [molybdenum pentachloride] on a layer of each inhibitor on bare Mo(110)", "what_changes": "the inhibitor"}], "method": {"slab": "The slab was cut from the bulk crystal, with 4 atomic layers. The lowest 2 are held at the bulk's places. Its pattern was then repeated in a wider cell. Learned potentials proposed the layer's packing. For this record DFT relaxed all but the 44 held atoms of the slab's 145 (Mo₈₈C₂₄H₃₀N₃), in a periodic cell of 12.96 by 13.34 Å at 117° (1.54 nm²) that is 25 Å high. Those atoms and that height are the full layer's.", "dft": "Plane-wave PAW DFT, with a cutoff of 510 eV (around which the plane waves fade out), a 2×2 mesh of k-points shifted from Γ by 0.5 and 0.5 of a step, Gaussian smearing of 0.2 eV and a dipole correction. Each gas is one molecule in a box, at the same cutoff. Structures were converged on r²SCAN+rVV10's own forces, to 0.05 eV/Å, or at worst 0.1, unless a doubt says otherwise, by our optimiser, in which a learned potential only chooses the next point. Each energy is then a single point with a search for lower electronic states, magnetic ones included. The values in optB88-vdW and rev-vdW-DF2 are such single points on r²SCAN+rVV10's structures, and not those methods' own minima or saddles.", "search": "The structures were proposed by the potential PET-MAD (PET-MAD-S 1.6, learned from r²SCAN without spin), with D3(BJ) added. For binding, the whole precursor was dropped on the layer from up to 32 starts, and the lowest were briefly annealed with the layer. A reaction's own start counts as bound too, unless the potential's way in to it has a hump that would hinder it. A lower start behind such a hump is noted, or listed as a reaction if it binds by over 1.8 eV. Each search's energies count from the lowest, in DFT, of a few forms of the layer alone, among them any lower one that it had itself made. These reactions were searched, unless a note says otherwise: the sort that is fastest on the clean face and up to two others, at the roomiest places that the layer leaves, and the likeliest of a few sorts of attack on the inhibitor. For each, the precursor was lowered into the layer from up to 32 starts, held with its bonds half made, and annealed. The lowest structures were climbed to saddles, or scanned along those bonds. Where the top was low, the precursor was also drawn back out by stages, to look for a higher point on its way in. DFT then converged the best path's top and its products, but didn't follow the path between them. A saddle has a negative curvature in DFT along the reacting bonds, and may have soft unstable motions besides. Where none was reached, the top is a structure that springs held, without the springs' energy, which can lie above or below the true saddle. Where the way in has a top too, the values are for the one whose free energy at 500 K is estimated to be higher, and each rate takes whichever is higher by its own method and temperature. A second learned potential also annealed some of the best structures, and its structure is used where DFT found that clearly lower. A lower pose or path, or another reaction altogether, may exist.", "states": "All of these are r²SCAN+rVV10's, unless a key names another method. An atom's number is its place in the cell, and a bonded neighbour is any atom within about 1.3 times the sum of the covalent radii, which at a saddle can be a mere contact. Energies count from the surface before the step, with any arriving gas far away. Atoms' moments are Hirshfeld's. The dipole is the whole cell's, and is positive where its positive end is on top. The room above a site is the mean distance to the inhibitors' nearest heavy atom from points 1.5, 3 and 4.5 Å above it, each counted up to 6 Å. Positions are those of the precursor and the atoms that hold it, with the vacuum along +z.", "rates": "Rates are by transition-state theory, from each named method's energies on r²SCAN+rVV10's structures, with a value for each temperature. The spread is the range of the methods' logarithms. rev-vdW-DF2 and optB88-vdW are close kin, so their agreement shows little. Gases are ideal, with their translation, rigid rotation, symmetry number and spin. Vibrations from the clean face are r²SCAN+rVV10's harmonic ones for the same sort of state without the inhibitor, so they leave out any entropy that crowding takes. Estimated vibrations come from a rule of ours, which turns a gas's rigid motions into soft vibrations and is fitted to calculated ones, so their prefactors are only typical ones. On 919 calculated states, most of them outside that fit, it misses the free energy's thermal part by 12% on average (about 13-fold in a rate at 280 °C), and by far more with bulky ligands, so it's shifted to match a like calculated state where there is one. Every site is taken to cover 0.2 nm², to match the calculated one, to ignore its neighbours and to trap each molecule that strikes it while it's empty. Desorption follows from that by detailed balance. “At once” marks a constant over kT/h, about 10¹³ s⁻¹, where this theory fails and no spread is given. A reaction's rate is how fast an unreacted site is converted for good, if that were its only reaction. A product can fall back until its by-product leaves, or until a further step uses it up, which is assumed to take a second. Only the time that a site spends unreacted is counted, so a rate can exceed that step's. A reaction with no barrier, whose product lies below the bound molecule, is taken straight from the gas, with no wait as that molecule, so its rate is an upper limit. The rate includes the wait for a molecule, so it can't exceed the collisions, and methods that all reach that limit may still differ on the barrier. Tunnelling, other conformers and a weakly bound molecule's free gliding are left out, so the spread isn't the whole error. These are single steps on an ideal face, and not rates of growth."}, "known_errors": ["This method's transition states missed our check against measurements: r²SCAN+rVV10 put 18 of 19, mostly of small molecules on silicon and metals, lower against the gas than experiments do, and was off by 0.38 eV on average (76% of their mean size, or 3.7 decades in a rate at 250 °C), and rev-vdW-DF2 by 0.30 eV (59%). A second check judged r²SCAN+rVV10's mean errors by pass marks that we fixed beforehand. Its measurements are mostly of small molecules, and its desorptions mostly of weakly bound ones, near 200 K. The 55 free-energy barriers to desorption from metals were 22% off, mostly too high, which passes, but is no better than guessing one value for all (rev-vdW-DF2 was 30% off, mostly too low, and misses). Without Au and Ag r²SCAN+rVV10's error is 32%, which would miss. The 31 on bare oxides and graphite were 18% off, which passes (rev-vdW-DF2 was 29% off, and misses). The 20 prefactors of desorption were 1.5 decades off, mostly too high, which only just passes, but is no better than guessing one value for all. The 16 free-energy barriers to a first reaction on metals were 26% off, mostly too low, which misses (rev-vdW-DF2 was 26% off, mostly too low, and misses). The 14 free-energy barriers to a layer's decomposition on metals were 51% off, mostly too high, which misses, and is no better than guessing one value for all (rev-vdW-DF2 was 50% off, and misses). The worst was four times too high, in a perfect layer that left its fragments no free site, and 3 more layers gave no value. The 10 chances that a precursor reacts at a collision were 4.2 decades off, too high in 8, which misses, and is no better than guessing one value for all (rev-vdW-DF2 was 4.0 decades off, too high in 8, and misses). About half of those references are our estimates from the dose that saturates a face, whereas the calculation is for its best site. The 12 chances that H₂ or CH₄ reacts at a collision with a metal were 1.6 decades off, too high in 12, which passes (rev-vdW-DF2 was 1.0 decades off, too high in 10, and passes). The 43 full layers' densities were 27% off, which misses. On metals the outcome was right for 42 of 43 molecules that react on heating, and 18 of 27 that leave whole, which misses. Another 5 of its slowest cases hadn't ended. No rate was checked for a precursor of Mo, Ru or Hf, on a native oxide, or for any precursor on a layer.", "The layer is one packing in a small periodic cell, on an ideal slab, and a missing molecule repeats in every cell. A real layer has a range of gaps, and boundaries and dirt, and can spread aside to make room. A co-reactant can also change it, as by hydrolysing a silane's remaining ligands. So these numbers don't say whether a real film grows. No barrier in a layer has been checked against a measurement.", "Forty cases on layers were searched again, from another seed and with twice the effort. In r²SCAN+rVV10, 76 bound states moved by 0.06 eV on average (5% of the binding), and three were lower by 0.2 to 0.9 eV. 126 reactions' tops moved by 0.15 eV (13% of their mean distance from the gas's level): 12 were lower by 0.2 to 1.3 eV, and 14 higher by 0.2 to 1.0. So the fastest rate at 250 °C moved over a hundredfold on 17 of 75 faces. Both searches share their potentials and their rules for sites, and can miss the same path.", "Outside the rates, energies are electronic ones, extrapolated to no smearing, with no zero-point, thermal or entropy terms and no spin–orbit coupling. They hold for this slab and coverage, and the slab's size wasn't varied for this case.", "These are calculated steps on ideal slabs, and no forecast of whether or where a film grows, even where the methods agree. A rule that we built on such steps called 22 of 50 published cases of selective deposition rightly (44%), where always saying “no selectivity” gets 25."], "on_the_full_layer": {"the_layer_alone": {"room_above_the_roomiest_site_Å": 2.7, "work_function_eV": 2.7, "dipole_e_Å": 1.81}, "binding": {"value": {"quantity": "adsorption energy of the whole precursor, which is negative where it binds", "eV": {"r²SCAN+rVV10": -3.25, "optB88-vdW": -2.56, "rev-vdW-DF2": -2.36}, "agreement": "The slab's 3 methods with dispersion agree on the sign, and span 0.89 eV, or 27% of r²SCAN+rVV10's value."}, "held_by": "bonding of its Cl to the face's Mo", "shortest_distances_Å": {"its Cl to the face's Mo": 2.52}, "height_of_its_Mo_above_the_undisturbed_layer's_highest_heavy_atom_Å": 0.4, "bader_charge_of_the_bound_molecule_e": -1.52}, "reactions": [{"sort": "scission of its Mo–Cl bond", "equation": "MoCl₅ → MoCl₄* + Cl*", "outcome": "The learned potential found no barrier to the change of bonds, and DFT didn't test that.", "values": [{"quantity": "reaction energy with all the products on the surface, from the layer and the gas apart", "eV": {"r²SCAN+rVV10": -3.0, "optB88-vdW": -2.42, "rev-vdW-DF2": -2.32}, "agreement": "The slab's 3 methods with dispersion agree on the sign, and span 0.68 eV, or 23% of r²SCAN+rVV10's value."}], "states": [{"state": "the products on the surface", "energy_eV": -3.0, "lengths_Å": {"Mo146–Cl147": 4.16, "Mo146–Mo73": 4.79, "Cl147–Mo69": 2.48}, "height_of_its_Mo_above_the_undisturbed_layer's_highest_heavy_atom_Å": 0.5, "bonded_neighbours_Å": {"Mo69": "C108 2.34, Cl147 2.48, 10 Mo at 2.59 to 3.22", "Mo73": "Cl147 2.45, 10 Mo at 2.59 to 3.22", "Mo146": "C97 2.13, Cl150 2.30, Cl148 2.33, Cl151 2.33, Cl149 2.57", "Cl147": "Mo73 2.45, Mo69 2.48, Mo70 2.65"}, "bader_charges_e": {"Mo69": 0.36, "Mo73": 0.2, "Mo146": 1.71, "Cl147": -0.63}, "moments_muB": {"cell": 2.21, "Mo69": 0.0, "Mo73": 0.0, "Mo146": 1.81, "Cl147": 0.0}, "work_function_eV": 4.27, "dipole_e_Å": 0.48}], "positions_Å": {"the products on the surface": "Mo69 3.88 8.70 12.65; Mo70 3.43 5.86 12.74; Mo73 1.13 8.11 12.55; Mo74 0.68 5.36 12.70; C97 -1.82 7.46 14.92; Mo146 -0.86 7.13 16.79; Cl147 2.56 7.66 14.48; Cl148 1.05 8.32 17.39; Cl149 0.50 5.51 15.33; Cl150 -1.46 5.23 17.92; Cl151 -2.33 8.55 17.91"}}], "not_searched": ["No further reaction was searched, since in the learned potential the precursor reacts freely with the face itself."], "rates": {"celsius": [250, 400, 550], "gas_pressure_Pa": 10, "log10_collisions_with_a_site_per_second": [4.1, 4.1, 4.0], "the_whole_molecule": {"vibrations": "estimated", "entropy_of_adsorption_J_per_mol_K_at_400_C_and_1_bar": -195, "desorption": {"log10_prefactor_per_second_at_400_C": 18.1, "arrhenius_activation_energy_eV_at_400_C": {"r²SCAN+rVV10": 3.11, "rev-vdW-DF2": 2.23, "optB88-vdW": 2.42}, "log10_rate_constant_per_second": {"r²SCAN+rVV10": [-11.9, -5.2, -1.0], "rev-vdW-DF2": [-3.4, 1.4, 4.4], "optB88-vdW": [-5.3, -0.1, 3.2], "spread": [8.5, 6.6, 5.4]}}, "log10_share_of_sites_taken_if_it_did_not_react": {"r²SCAN+rVV10": [0.0, 0.0, 0.0], "rev-vdW-DF2": [0.0, 0.0, -0.5], "optB88-vdW": [0.0, 0.0, -0.1], "spread": [0.0, 0.0, 0.5]}}, "reactions": [{"equation": "MoCl₅ → MoCl₄* + Cl*", "note": "No barrier was found on the path to its product. By r²SCAN+rVV10 at 250 °C its product mostly falls back, so its rate rests on the assumed further step, and would be higher if that is quicker.", "vibrations": "from the clean face and estimated", "log10_rate_of_first_reaching_its_product_per_site_per_second": {"r²SCAN+rVV10": [4.1, 4.1, 4.0], "rev-vdW-DF2": [4.1, 4.1, 4.0], "optB88-vdW": [4.1, 4.1, 4.0], "spread": [0.0, 0.0, 0.0]}, "log10_rate_per_site_per_second": {"r²SCAN+rVV10": [-2.4, -1.9, -1.5], "rev-vdW-DF2": [-0.5, -0.4, -0.8], "optB88-vdW": [-1.3, -1.0, -0.9], "spread": [1.9, 1.5, 0.7]}}]}}, "on_the_layer_with_one_molecule_missing": {"the_layer_alone": {"room_above_the_roomiest_site_Å": 4.3, "work_function_eV": 3.11, "dipole_e_Å": 1.48}, "binding": {"value": {"quantity": "adsorption energy of the whole precursor, which is negative where it binds", "eV": {"r²SCAN+rVV10": -6.77, "optB88-vdW": -6.14, "rev-vdW-DF2": -6.14}, "agreement": "The slab's 3 methods with dispersion agree on the sign, and span 0.63 eV, or 9% of r²SCAN+rVV10's value."}, "held_by": "bonding of its Mo to the face's Mo and bonding of its Cl to the face's Mo", "shortest_distances_Å": {"its Cl to the face's Mo": 2.5, "its Mo to the face's Mo": 2.47}, "height_of_its_Mo_above_the_undisturbed_layer's_highest_heavy_atom_Å": -1.0, "bader_charge_of_the_bound_molecule_e": -1.93}, "reactions": [{"sort": "scission of its Mo–Cl bond", "equation": "MoCl₅ → MoCl₄* + Cl*, where the product has changes beyond this equation (1 more Cl parted from the Mo)", "outcome": "No barrier to the change of bonds was calculated, since in the learned potential this path's top lay over 0.4 eV under the gas, and the precursor didn't stay whole at its start.", "doubts": ["Some of these results are doubtful; see the notes after them."], "values": [{"quantity": "reaction energy with all the products on the surface, from the layer and the gas apart", "eV": {"r²SCAN+rVV10": -7.68, "optB88-vdW": -7.08, "rev-vdW-DF2": -7.12}, "agreement": "The slab's 3 methods with dispersion agree on the sign, and span 0.60 eV, or 8% of r²SCAN+rVV10's value."}], "states": [{"state": "the products on the surface", "energy_eV": -7.68, "lengths_Å": {"Mo127–Cl129": 3.71, "Mo127–Mo70": 2.62, "Cl129–Mo70": 2.87}, "height_of_its_Mo_above_the_undisturbed_layer's_highest_heavy_atom_Å": -1.3, "bonded_neighbours_Å": {"Mo70": "11 Mo at 2.62 to 3.19, Cl131 2.63, Cl129 2.87", "Mo127": "Cl132 2.39, Cl131 2.43, Cl128 2.58, Mo80 2.51, Mo75 2.51, Mo70 2.62, Mo67 3.45", "Cl129": "Mo74 2.48, Mo73 2.59, Mo70 2.87"}, "bader_charges_e": {"Mo70": 0.27, "Mo127": 0.72, "Cl129": -0.66}, "work_function_eV": 3.85, "dipole_e_Å": 0.84}], "positions_Å": {"the products on the surface": "Mo67 6.08 6.49 12.64; Mo70 3.45 5.87 12.73; Mo71 7.98 1.58 12.57; Mo73 1.22 8.10 12.61; Mo74 0.69 5.38 12.61; Mo75 5.82 3.73 12.61; Mo76 5.33 1.05 12.58; Mo80 3.04 3.28 12.65; Mo81 2.68 0.54 12.64; Mo84 8.50 4.33 12.69; Mo127 4.34 4.23 14.57; Cl128 4.03 1.67 14.64; Cl129 1.44 6.55 14.67; Cl130 7.44 2.95 14.61; Cl131 4.80 6.60 14.87; Cl132 3.57 4.01 16.82"}, "notes_on_the_results": {"doubts": ["Bonds that the equation doesn't show have changed in the products on the surface (Mo127–Cl130 parted), and its energy includes that."]}}, {"sort": "the reaction of a pose as DFT relaxed it", "equation": "MoCl₅ → its products* (Mo–Cl parted)", "outcome": "A pose that the learned potential had reached from the gas, with springs keeping the precursor whole, reacted as DFT relaxed it. No barrier before that pose was searched for.", "values": [{"quantity": "reaction energy with all the products on the surface, from the layer and the gas apart", "eV": {"r²SCAN+rVV10": -7.23, "optB88-vdW": -6.61, "rev-vdW-DF2": -6.66}, "agreement": "The slab's 3 methods with dispersion agree on the sign, and span 0.62 eV, or 9% of r²SCAN+rVV10's value."}], "states": [{"state": "the products on the surface", "energy_eV": -7.23, "height_of_its_Mo_above_the_undisturbed_layer's_highest_heavy_atom_Å": -1.2, "bonded_neighbours_Å": {"Mo127": "Cl132 2.41, Cl131 2.43, Cl130 2.56, Cl128 2.62, Cl129 2.72, Mo75 2.58, Mo80 2.63, Mo70 2.75, Mo67 3.43"}, "bader_charges_e": {"Mo127": 0.95}, "work_function_eV": 3.95, "dipole_e_Å": 0.76}]}], "not_searched": ["No further reaction was searched, since in the learned potential the precursor reacts freely with the face itself."], "note_on_the_rates": "The bound precursor hardly leaves at these temperatures, so its metal is taken up however slowly it then reacts.", "rates": {"celsius": [250, 400, 550], "gas_pressure_Pa": 10, "log10_collisions_with_a_site_per_second": [4.1, 4.1, 4.0], "the_whole_molecule": {"vibrations": "estimated", "entropy_of_adsorption_J_per_mol_K_at_400_C_and_1_bar": -195, "desorption": {"log10_prefactor_per_second_at_400_C": 18.1, "arrhenius_activation_energy_eV_at_400_C": {"r²SCAN+rVV10": 6.63, "rev-vdW-DF2": 6.01, "optB88-vdW": 6.0}, "log10_rate_constant_per_second": {"r²SCAN+rVV10": [-45.9, -31.6, -22.6], "rev-vdW-DF2": [-39.8, -26.9, -18.7], "optB88-vdW": [-39.8, -26.9, -18.7], "spread": [6.1, 4.7, 3.9]}}, "log10_share_of_sites_taken_if_it_did_not_react": {"r²SCAN+rVV10": [0.0, 0.0, 0.0], "rev-vdW-DF2": [0.0, 0.0, 0.0], "optB88-vdW": [0.0, 0.0, 0.0], "spread": [0.0, 0.0, 0.0]}}, "reactions": [{"equation": "MoCl₅ → MoCl₄* + Cl*, where the product has changes beyond this equation (1 more Cl parted from the Mo)", "note": "No barrier was found on the path to its product, so its rate is an upper limit.", "vibrations": "from the clean face and estimated", "log10_chance_that_a_colliding_molecule_reacts_before_it_leaves": {"r²SCAN+rVV10": [0.0, 0.0, 0.0], "rev-vdW-DF2": [0.0, 0.0, 0.0], "optB88-vdW": [0.0, 0.0, 0.0], "spread": [0.0, 0.0, 0.0]}, "log10_rate_per_site_per_second_if_it_were_the_only_reaction": {"r²SCAN+rVV10": [4.1, 4.1, 4.0], "rev-vdW-DF2": [4.1, 4.1, 4.0], "optB88-vdW": [4.1, 4.1, 4.0], "spread": [0.0, 0.0, 0.0]}}, {"equation": "MoCl₅ → its products* (Mo–Cl parted)", "note": "No barrier was found on the path to its product, so its rate is an upper limit.", "vibrations": "estimated", "log10_rate_per_site_per_second_if_it_were_the_only_reaction": {"r²SCAN+rVV10": [4.1, 4.1, 4.0], "rev-vdW-DF2": [4.1, 4.1, 4.0], "optB88-vdW": [4.1, 4.1, 4.0], "spread": [0.0, 0.0, 0.0]}}]}}, "run_times": ["annealing of the layer with the learned potential PET-MAD and D3(BJ), 2 runs (126 to 145 atoms): 344 to 634 s each on 16 vCPUs (AMD EPYC).", "search for the precursor's poses on the layer with the learned potential PET-MAD and D3(BJ), 2 runs (132 to 151 atoms): 503 to 627 s each on 16 vCPUs (AMD EPYC, Intel Xeon).", "search for the precursor's reaction in the layer with the learned potential PET-MAD and D3(BJ), 2 runs (132 to 151 atoms): 2,856 to 3,095 s each on 16 vCPUs (AMD EPYC, Intel Xeon).", "r²SCAN+rVV10 relaxation of a molecule in the DFT code, with the learned potential PET-MAD choosing the steps (6 atoms): 102 s on 8 vCPUs (AMD EPYC).", "r²SCAN+rVV10 single point of a molecule in the DFT code, with a search for lower electronic states (6 atoms): 49 s on 8 vCPUs (AMD EPYC).", "r²SCAN+rVV10 relaxation, with the learned potential PET-MAD choosing the steps, 7 runs (132 to 151 atoms): 456 to 1,463 s each on 32 vCPUs (AMD EPYC, Intel Xeon).", "anneals by molecular dynamics, and relaxations with a learned potential, and not DFT, 2 runs (132 to 151 atoms): 136 to 234 s each on one shared H100.", "r²SCAN+rVV10 single point, with a search for lower electronic states, 5 runs (132 to 151 atoms): 350 to 1,092 s each on 32 vCPUs (AMD EPYC, Intel Xeon).", "r²SCAN+rVV10 relaxation, with the learned potential PET-MAD choosing the steps, 3 runs (126 to 145 atoms): 70 to 312 s each on 16 vCPUs (AMD EPYC, Intel Xeon).", "r²SCAN+rVV10 single point, with a search for lower electronic states, 2 runs (126 to 145 atoms): 1,091 to 1,095 s each on 16 vCPUs (AMD EPYC, Intel Xeon).", "rev-vdW-DF2 single point, with a search for lower electronic states, 4 runs (126 to 145 atoms): 417 to 2,377 s each on 16 vCPUs (AMD EPYC, Intel Xeon).", "optB88-vdW single point, with a search for lower electronic states, 4 runs (126 to 145 atoms): 384 to 1,359 s each on 16 vCPUs (AMD EPYC, Intel Xeon).", "rev-vdW-DF2 single point of a molecule in the DFT code, with a search for lower electronic states (6 atoms): 35 s on 8 vCPUs (AMD EPYC).", "optB88-vdW single point of a molecule in the DFT code, with a search for lower electronic states (6 atoms): 52 s on 8 vCPUs (AMD EPYC).", "rev-vdW-DF2 single point, with a search for lower electronic states, 3 runs (132 to 151 atoms): 187 to 432 s each on 32 vCPUs (AMD EPYC, Intel Xeon).", "optB88-vdW single point, with a search for lower electronic states, 3 runs (132 to 151 atoms): 208 to 712 s each on 32 vCPUs (AMD EPYC, Intel Xeon)."]}